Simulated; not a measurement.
{"formula": "TiNbIn2", "space_group": "P4/mmm", "property": "orbital make-up of the electronic states", "method": {"name": "r²SCAN, with Löwdin's projections of the states", "program": "our DFT code", "known_error": "In our tests on 61 crystals, our DFT code and VASP agreed within 0.05 eV on a centre and 1 point on a share nine times in ten, but another choice of orbitals often changes a share by 10 to 60% of itself, and typically moves a centre by 0.1 eV, or by 0.3 for an early metal's d and 0.7 for a metal's p."}, "notes": ["Our DFT code projects the states on free atoms' orbitals, made orthogonal by Löwdin's method, and our own script averages over energy, so counts and shares are approximate.", "A shell's centre is the mean energy of the middle 80% of its filled states, over all its element's atoms, and its marks are the means around their 10% and 90% points. Its count includes its share of the bonds, so a formally empty shell has one too.", "Energies are from the Fermi level, and states are counted down to −17 eV. A shell may have gaps between its marks, so its centre is a mean and needn't be a level. Weight in a distant band can pull a mark far out, and the centre too.", "Densities of states are of both spins, and are converged to about 5%, except beside narrow peaks and in dips. Those at the Fermi level are averaged over about 0.1 eV, so beside a steep edge they take in its tail.", "The rest of the states lies in shells that aren't named, such as most elements' outer s, or in no orbital, as between the atoms. Most metals' empty p shells aren't projected on, so their neighbours' counts and shares take in part of that weight.", "These states are calculated without spin–orbit coupling, which would split In 5p."], "caution": "The crystal's structure or ground state is in some doubt; see the notes after the results.", "structure": {"cell": {"a": 4.175, "c": 4.402}, "sites": [["Ti", "1a", 0, 0, 0], ["Nb", "1c", 0.5, 0.5, 0], ["In", "2e", 0, 0.5, 0.5]], "relaxed_in": "r²SCAN", "starting_structure": "a calculated one from the Alexandria database"}, "values": {"filled_shells": {"Ti 3d": {"electrons_per_atom": 2.8, "centre_eV": -1.43, "lower_mark_eV": -3.9, "upper_mark_eV": -0.3}, "Nb 4d": {"electrons_per_atom": 4.5, "centre_eV": -1.89, "lower_mark_eV": -4.6, "upper_mark_eV": -0.6}, "In 5s": {"electrons_per_atom": 1.0, "centre_eV": -6.6, "lower_mark_eV": -9.2, "upper_mark_eV": -3.2}, "In 5p": {"electrons_per_atom": 2.3, "centre_eV": -3.41, "lower_mark_eV": -7.5, "upper_mark_eV": -1.2}}, "states_at_the_fermi_level_per_eV_per_atom": 0.49, "mean_states_per_eV_per_atom_in_ranges_from_the_fermi_level": {"−1.5 to 0 eV": 0.75, "−0.3 to 0 eV": 0.47, "0 to 0.3 eV": 0.47, "0 to 1.5 eV": 0.83}, "shares_at_the_fermi_level_percent": {"Ti 3d": 43, "Nb 4d": 39, "In 5p": 13, "In 5s": 1, "the rest": 5}, "states_at_the_fermi_level_per_eV_per_atom_of_its_element": {"Ti 3d": 0.84, "Nb 4d": 0.77, "In 5s": 0.009, "In 5p": 0.13}}, "ground_state": {"method": "r²SCAN", "program": "our DFT code", "energy_above_hull_meV_per_atom": 33, "magnetic_order": "antiferromagnetic", "kind_of_order_is_decided_in_this_method": false}, "notes_on_the_results": {"notes": ["Within 1.5 eV of the Fermi level the density of states, per eV and atom and averaged over about 0.1 eV, is highest (1.38) at +1.30 eV. Within 1.5 eV of the Fermi level it is lowest (0.43) at −0.20 eV.", "The remaining notes are on the crystal's structure and ground state.", "The magnetic order is undecided, since the lowest states are too close to rank with confidence. Only some starts reach its moments, and DFT often gives such a metal moments that the real one lacks, so this one's may not be real."]}, "run_times": {"this_property": ["Our DFT code, r²SCAN single point with density of states (8 atoms, 324 k-points, 2,048-point k-mesh for the density of states, spin-polarised): 22 s on 16 vCPUs (AMD EPYC)."]}}